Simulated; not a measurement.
{"formula": "MgZnO2", "space_group": "I-42d", "property": "phonon spectrum", "method": {"name": "harmonic phonons by finite displacements in r²SCAN", "program": "The DFT code for the forces and phonopy 4.13 for the interpolation, with our own scripts for the force constants and sums", "known_error": "In our tests of r²SCAN on insulators without moments, the highest optical frequency at Γ, without any longitudinal shift, was typically 1.3% from the measured one (91 crystals) and the entropy at 298 K 1.2% (62), with nine in ten within about 6 and 4%, but one soft polar mode was 30% too low."}, "notes": ["The force constants are from frozen waves at 10 distinct wavevectors, on a superlattice that is at least 12 Å across.", "The LO–TO splitting is from Born charges and ε∞ found by perturbation theory with r²SCAN.", "The optical frequencies at Γ are without the shift of the longitudinal modes.", "The sums over the modes are given whether or not the crystal survives to each temperature, and leave out anharmonicity and thermal expansion.", "An instability between the calculated wavevectors could be missed, as could a weak one to a uniform strain.", "The Debye temperature is that of a Debye spectrum with the same mean frequency, and can lie far from the usual one, which rests on the sound waves.", "The dispersion's lines are in the reciprocal axes of the conventional cell, and run from Γ up to the wave that doubles the primitive cell. A point with * is interpolated, which is least sure for the lowest branches, and can make a real mode imaginary. At ζ = 0 the longitudinal modes have their shift for that direction.", "Wavevectors q are in the reciprocal axes of the conventional cell.", "The remaining notes are on the crystal's structure and ground state.", "The gap in r²SCAN is typically 20 to 30% too narrow, by our tests."], "caution": "The crystal's structure or ground state is in some doubt; see the notes after the results.", "values": {"has_imaginary_modes": false, "highest_frequency_cm-1": 661, "optical_frequencies_at_gamma_cm-1": [155, 155, 187, 208, 250, 250, 333, 333, 405, 441, 441, 445, 495, 495, 506, 511, 537, 538, 538, 547, 553], "highest_longitudinal_frequency_at_gamma_cm-1": 661, "frequencies_at_zone_boundary_cm-1": {"q = (1/2, 0, 1/2)": [103, 123, 138, 144, 164, 172, 233, 235, 243, 304, 335, 364, 436, 455, 461, 497, 499, 506, 531, 534, 551, 551, 584, 624], "q = (1/2, 1/2, 0)": [104, 104, 110, 110, 123, 123, 216, 216, 299, 299, 372, 372, 437, 437, 464, 464, 507, 507, 541, 541, 553, 553, 573, 573], "q = (0, 0, 1)": [118, 118, 128, 128, 157, 157, 205, 205, 265, 265, 360, 360, 441, 441, 492, 492, 500, 500, 536, 536, 542, 542, 624, 624]}, "dispersion_cm-1": {"(ζ, 0, 0)": {"ζ = 0": [0, 0, 0, 155, 156, 187, 208, 250, 253, 333, 337, 405, 441, 445, 470, 495, 506, 511, 526, 537, 538, 547, 553, 658], "ζ = 1/4*": [61, 74, 109, 150, 156, 176, 199, 248, 253, 332, 332, 391, 436, 451, 466, 487, 510, 523, 527, 532, 545, 545, 554, 648], "ζ = 1/2": [107, 116, 123, 139, 177, 194, 202, 232, 253, 321, 332, 361, 432, 455, 460, 494, 507, 511, 512, 541, 548, 569, 572, 625], "ζ = 3/4*": [109, 116, 132, 151, 158, 178, 204, 214, 273, 283, 342, 355, 438, 449, 471, 489, 501, 501, 523, 538, 547, 576, 607, 611], "ζ = 1": [118, 118, 128, 128, 157, 157, 205, 205, 265, 265, 360, 360, 441, 441, 492, 492, 500, 500, 536, 536, 542, 542, 624, 624]}, "(ζ, ζ, 0)": {"ζ = 0": [0, 0, 0, 155, 156, 187, 208, 250, 253, 333, 337, 405, 441, 445, 470, 495, 506, 511, 526, 537, 538, 547, 553, 658], "ζ = 1/8*": [28, 57, 90, 151, 160, 179, 200, 246, 256, 328, 339, 395, 441, 445, 474, 490, 510, 518, 528, 531, 537, 549, 551, 653], "ζ = 1/4": [58, 104, 137, 142, 155, 172, 184, 235, 259, 321, 350, 378, 433, 450, 475, 496, 507, 516, 521, 534, 541, 549, 551, 636], "ζ = 3/8*": [87, 111, 121, 131, 138, 145, 184, 246, 265, 316, 365, 371, 429, 450, 466, 484, 506, 507, 528, 538, 551, 552, 554, 606], "ζ = 1/2": [104, 104, 110, 110, 123, 123, 216, 216, 299, 299, 372, 372, 437, 437, 464, 464, 507, 507, 541, 541, 553, 553, 573, 573]}, "(0, 0, ζ)": {"ζ = 0": [0, 0, 0, 155, 155, 187, 213, 250, 250, 333, 333, 405, 441, 441, 495, 495, 506, 511, 520, 537, 538, 538, 547, 661], "ζ = 1/4*": [38, 38, 57, 153, 153, 184, 212, 243, 243, 338, 338, 390, 441, 441, 496, 496, 504, 510, 527, 529, 538, 538, 561, 659], "ζ = 1/2": [73, 73, 108, 147, 147, 176, 213, 228, 228, 348, 348, 354, 442, 442, 496, 497, 497, 506, 532, 535, 537, 537, 582, 652], "ζ = 3/4*": [101, 101, 137, 137, 143, 167, 212, 212, 228, 310, 356, 356, 441, 441, 492, 497, 499, 499, 536, 536, 539, 541, 604, 640], "ζ = 1": [118, 118, 128, 128, 157, 157, 205, 205, 265, 265, 360, 360, 441, 441, 492, 492, 500, 500, 536, 536, 542, 542, 624, 624]}}, "density_of_states": {"bin_width_cm-1": 40, "percent_of_modes": [0, 2, 7, 12, 6, 7, 4, 3, 7, 3, 4, 9, 12, 16, 5, 3, 1]}, "mean_frequency_cm-1": 363, "mean_frequency_by_element_cm-1": {"Mg": 362, "Zn": 185, "O": 453}, "debye_temperature_of_the_mean_frequency_K": 696, "widest_gap_cm-1": 24, "branch_groups": [{"branches": 12, "range_cm-1": [0, 405], "kinetic_energy_percent": {"Zn": 47, "Mg": 31, "O": 22}}, {"branches": 12, "range_cm-1": [429, 661], "kinetic_energy_percent": {"O": 78, "Mg": 19}}], "zero_point_energy_meV_per_atom": 67.5, "vibrational_free_energy_meV_per_atom": {"50 K": 67, "100 K": 66, "200 K": 58, "298 K": 43, "600 K": -40, "1000 K": -205}, "vibrational_entropy_J_per_K_mol_atoms": {"50 K": 1.0, "100 K": 4.2, "200 K": 11.5, "298 K": 18.3, "600 K": 33.2, "1000 K": 45.4}, "isochoric_heat_capacity_J_per_K_mol_atoms": {"50 K": 2.5, "100 K": 7.0, "200 K": 14.6, "298 K": 18.9, "600 K": 23.1, "1000 K": 24.3}, "isochoric_specific_heat_at_298_K_J_per_g_K": 0.622, "mean_on_site_force_constant_N_per_m": {"Mg": 220, "Zn": 176, "O": 210}, "rms_displacement_along_one_axis_at_298_K_Å": {"Mg": 0.081, "Zn": 0.084, "O": 0.082}, "rms_displacement_along_one_axis_at_0_K_Å": {"Mg": 0.05, "Zn": 0.042, "O": 0.054}, "rms_displacement_by_axis_at_298_K_Å": {"Mg": {"c": 0.082, "perpendicular to c": 0.081}, "Zn": {"c": 0.086, "perpendicular to c": 0.083}, "O": {"c": 0.084, "perpendicular to c": 0.082}}}, "structure": {"cell": {"a": 4.541, "c": 9.161}, "sites": [["Mg", "4a", 0, 0, 0], ["Zn", "4b", 0, 0, 0.5], ["O", "8d", 0.2472, 0.25, 0.125]], "relaxed_in": "r²SCAN", "starting_structure": "a calculated one from the Alexandria database"}, "ground_state": {"method": "r²SCAN", "program": "dft", "energy_above_hull_meV_per_atom": 69, "magnetic_order": "none"}, "notes_on_the_results": {"notes": ["The zone's boundary is listed only where a wave doubles the cell. The softest mode there has 83% of its kinetic energy on Zn and 14% on O. Zn moves furthest.", "The remaining notes are on the crystal's structure and ground state.", "Another structure of this formula, one from the Materials Project in space group R-3m, lies 19 meV per atom below the crystal."]}, "run_times": {"this_property": ["r²SCAN single point, 9 runs (8 atoms, 256 k-points): 12 to 25 s each on 4 vCPUs (AMD EPYC), summing to 3.1 min.", "r²SCAN single point, 60 runs: from 10 s (16 atoms, 128 k-points) to 30 s (32 atoms, 64 k-points) on 16 vCPUs (AMD EPYC), summing to 19 min.", "r²SCAN DFPT permittivity and Born charges with their ground state (8 atoms, 147 k-points, further k-points of its own for the field's response): 22 s on 4 vCPUs (AMD EPYC).", "phonopy, phonon spectrum and thermal properties from given force constants (8 atoms): 3 s on 4 vCPUs (Intel Xeon).", "phonopy, phonon density of states from given force constants (8 atoms): 2 s on 4 vCPUs (Intel Xeon).", "phonopy, phonon dispersion from given force constants (8 atoms): 1 s on 4 vCPUs (Intel Xeon).", "Together these used 5.4 vCPU-hours."]}}